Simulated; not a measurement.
{"formula": "UCuGe", "space_group": "P-6m2", "property": "orbital make-up of the electronic states", "method": {"name": "r²SCAN, with Löwdin's projections of the states", "program": "our DFT code", "known_error": "In our tests on 61 crystals, our DFT code and VASP agreed within 0.05 eV on a centre and 1 point on a share nine times in ten, but another choice of orbitals often changes a share by 10 to 60% of itself, and typically moves a centre by 0.1 eV, or by 0.3 for an early metal's d and 0.7 for a metal's p."}, "notes": ["Our DFT code projects the states on free atoms' orbitals, made orthogonal by Löwdin's method, and our own script averages over energy, so counts and shares are approximate.", "A shell's centre is the mean energy of the middle 80% of its filled states, over all its element's atoms, and its marks are the means around their 10% and 90% points. Its count includes its share of the bonds, so a formally empty shell has one too.", "Energies are from the Fermi level, and states are counted down to −12 eV, or −17 for U 6d, Ge 4s and Ge 4p. A shell may have gaps between its marks, so its centre is a mean and needn't be a level. Weight in a distant band can pull a mark far out, and the centre too.", "In reality the 5f states of U are much changed by spin–orbit coupling and by correlation, which are left out, so their figures are only a rough guide.", "Densities of states are of both spins, and are converged to about 5%, except beside narrow peaks and in dips. Those at the Fermi level are averaged over about 0.1 eV, so beside a steep edge they take in its tail.", "The rest of the states lies in shells that aren't named, such as most elements' outer s, or in no orbital, as between the atoms. Most metals' empty p shells aren't projected on, so their neighbours' counts and shares take in part of that weight.", "The d shell of U is wide enough to take in part of the neighbours' states, so its weight in the filled states and at the Fermi level can be too high.", "The remaining notes are on the crystal's structure and ground state.", "A partly filled 5f shell has several states in r²SCAN, and a calculation can end in one that is up to 0.1 eV per atom above the lowest, with another gap and another ranking of the magnetic orders. In our tests, r²SCAN's volumes for metals with moments on uranium ran from 4% too small to 7% too large.", "DFT can miss strong correlation in the 5f bands of uranium, so the real states at the Fermi level may be quite different.", "r²SCAN can give a metal moments that are too large, or that the real one lacks, and can choose the wrong order."], "caution": "The crystal's structure or ground state is in some doubt; see the notes after the results.", "structure": {"cell": {"a": 4.167, "c": 3.965}, "sites": [["U", "1a", 0, 0, 0], ["Cu", "1d", "1/3", "2/3", 0.5], ["Ge", "1f", "2/3", "1/3", 0.5]], "relaxed_in": "r²SCAN", "starting_structure": "a calculated one from the Materials Project"}, "values": {"filled_shells": {"U 6d": {"electrons_per_atom": 2.7, "centre_eV": -2.68, "lower_mark_eV": -7.7, "upper_mark_eV": -0.5}, "U 5f": {"electrons_per_atom": 2.9, "centre_eV": -0.58, "lower_mark_eV": -1.9, "upper_mark_eV": -0.1}, "Cu 3d": {"electrons_per_atom": 9.6, "centre_eV": -3.53, "lower_mark_eV": -4.2, "upper_mark_eV": -2.5}, "Ge 4s": {"electrons_per_atom": 1.3, "centre_eV": -8.77, "lower_mark_eV": -9.6, "upper_mark_eV": -4.9}, "Ge 4p": {"electrons_per_atom": 3.1, "centre_eV": -2.58, "lower_mark_eV": -4.9, "upper_mark_eV": -0.7}}, "states_at_the_fermi_level_per_eV_per_atom": 0.74, "mean_states_per_eV_per_atom_in_ranges_from_the_fermi_level": {"−1.5 to 0 eV": 1.15, "−0.3 to 0 eV": 1.2, "0 to 0.3 eV": 0.65, "0 to 1.5 eV": 1.11}, "shares_at_the_fermi_level_percent": {"U 5f": 65, "U 6d": 19, "Ge 4p": 8, "Cu 3d": 4, "the rest": 3}, "states_at_the_fermi_level_per_eV_per_atom_of_its_element": {"U 6d": 0.44, "U 5f": 1.45, "Cu 3d": 0.087, "Ge 4s": 0.009, "Ge 4p": 0.18}}, "ground_state": {"method": "r²SCAN", "program": "our DFT code", "energy_above_hull_meV_per_atom": 0, "magnetic_order": "ferromagnetic", "kind_of_order_is_decided_in_this_method": false}, "notes_on_the_results": {"notes": ["Within 1.5 eV of the Fermi level the density of states, per eV and atom and averaged over about 0.1 eV, is highest (2.39) at +1.05 eV. It stays above half of that from +0.83 to +1.23 eV. Within 1.5 eV of the Fermi level it is lowest (0.59) at +0.30 eV.", "The remaining notes are on the crystal's structure and ground state.", "The ground state's moments on uranium are the spins alone, without the orbital moments that spin–orbit coupling brings. The real moments on uranium, and their order, may be quite different, and in many such metals they vanish.", "The magnetic order is undecided, since the lowest states are too close to rank with confidence.", "A distortion to a lower symmetry strains the crystal by up to 0.7% and shifts atoms by up to 0.03 Å, which is averaged out in the structure that is given."]}, "run_times": {"this_property": ["Our DFT code, r²SCAN single point with density of states (12 atoms, 225 k-points, 1,224-point k-mesh for the density of states, spin-polarised): 3.3 min on 16 vCPUs (AMD EPYC)."]}}